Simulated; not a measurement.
{"formula": "Ca2MgPd4Sn3", "space_group": "P-4m2", "property": "optical response and colour of a metal", "method": {"name": "r²SCAN", "program": "dft", "known_error": "In our tests on 21 metals, its reflectance near 633 nm missed the measured one by 4 percentage points in the median, but by 19 to 28 in copper, TiN and AuAl₂, and in an earlier test by 38 in VN."}, "notes": ["The spectrum is that of independent particles, without local fields or spin–orbit coupling. The free electrons' damping isn't calculated, but taken as 0.1 eV. The transitions between bands are smeared by 0.1 eV, and their lifetimes, which would smooth peaks and dips, are left out.", "A reflectance is a flat surface's at normal incidence, and the colour is that of its mirror reflection in daylight. They and ε are means over polarisations. The film is free-standing and has that mean ε, and the sunlight is AM1.5G. The sphere is far smaller than the wavelength, and a value for a range is a mean over photon energy.", "The lowest plasmon is taken as the first energy at which ε₁ rises through zero with an ε₂ under 2, or under 5 if that zero is sharp. The strongest peak of energy loss can lie far higher. Over 8 eV ε₁ often grazes zero, so the plasmon can be many eV wide, and another zero could have counted. Its energy hasn't been tested against measurement."], "values": {"unscreened_plasma_energy_of_free_electrons_eV": 4.94, "least_unscreened_plasma_energy_over_polarisations_eV": 4.24, "polarisation_of_plasmon_and_onset": "across c", "lowest_plasmon_eV": 11.61, "interband_onset_eV": null, "reflectance_percent": {"450 nm": 45, "550 nm": 63, "633 nm": 70, "650 nm": 70}, "permittivity_at_633_nm": {"ε1": -10, "ε2": 8.5}, "interband_ε2": {"0.5 eV": 68, "0.75 eV": 44, "1 eV": 29, "1.25 eV": 21, "1.5 eV": 15, "2 eV": 7.7, "3 eV": 6.3, "5 eV": 5.4}, "plasmonic_quality_−ε1/ε2_at_633_nm": 1.2, "colour_CIELAB": {"L*": 83, "a*": 2, "b*": 17, "C*": 17}, "sunlight_absorbed_by_an_opaque_piece_percent": 32, "daylight_through_a_10_nm_film_percent": 49, "width_of_hyperbolic_range_eV": 0.0, "absorption_of_a_small_sphere_in_water_um2_per_um3": {"400 to 700 nm": 34, "700 to 1350 nm": 5.0}, "mean_interband_ε2_from_800_to_2500_nm": 32}, "structure": {"cell": {"a": 4.445, "c": 11.089}, "sites": [["Ca", "2g", 0, 0.5, 0.2578], ["Mg", "1a", 0, 0, 0], ["Pd", "1c", 0.5, 0.5, 0.5], ["Pd", "1d", 0, 0, 0.5], ["Pd", "2g", 0, 0.5, 0.8647], ["Sn", "1b", 0.5, 0.5, 0], ["Sn", "2g", 0, 0.5, 0.6299]], "relaxed_in": "r²SCAN", "starting_structure": "a calculated one from the Alexandria database"}, "ground_state": {"method": "r²SCAN", "program": "dft", "energy_above_hull_meV_per_atom": 62, "magnetic_order": "none"}, "notes_on_the_results": {"notes": ["The free electrons' plasma energy is 4.94 eV (5.3 across c and 4.2 along c). The plasmon is given for light polarised across c, where the crystal conducts best. That polarisation's ε₁ first rises through zero at 4.01 eV, but with an ε₂ of 5.2 that is too damped to count as a plasmon. The lowest zero that is sharp, or has little loss, is the plasmon at 11.61 eV. By axis, the lowest plasmons are: none under 8 eV (a zero at 4.01 eV is too damped) across c and 2.91 eV along c.", "For light polarised across c, the ε₂ of the transitions between bands is already over 1 at 0.3 eV, the lowest energy that is looked at, so no onset is given. A clear window, in which it stays under 1 just above the plasmon, is looked for only where the plasmon lies under 5 eV.", "At 633 nm, by axis, ε is −7.7 + 9.7i across c and −15 + 6.1i along c. Depending on the polarisation, it reflects 63% across c and 83% along c, a contrast of 20 points.", "Between 0.5 and 5 eV, a small sphere of it in water absorbs with its most prominent peak at 2.69 eV, where its cross-section for each volume is 57 μm² per μm³ and ε is −3.2 + 2.7i for the polarisation that absorbs most. By 5 eV that cross-section has risen further, to 79. The sphere's plasmon needs ε₁ near −3.5 and a small ε₂.", "From 2.91 eV to 3.85 eV, ε₁ is negative for one polarisation and positive for another, and that is the widest of several such stretches. But to count as hyperbolic it has to be larger in size than ε₂ in both, and no such range is 0.05 eV wide. Within that stretch it comes nearest at 3.20 eV, where ε is −1.7 + 6.7i across c and 1.3 + 5.8i along c."]}, "run_times": {"this_property": ["r²SCAN single point with independent-particle optics (10 atoms, 294 k-points, 147-point k-mesh for the optics, 169 bands, k·p interpolation between the k-points): 2.2 min on 4 vCPUs (Intel Xeon)."]}}